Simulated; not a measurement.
{"material": "Pnma IrGe(101) on Fm-3m NbC(100)", "family": "joints between two conductors", "design": {"substrate": "NbC", "film": "IrGe", "fit": 1}, "method": "One abrupt interface between two stoichiometric slabs in vacuum, at 0 K, with the film strained to the substrate. Indices are on the axes of each space group's standard setting. Each crystal was relaxed beforehand in r²SCAN+rVV10 in VASP. The learned potential PET-MAD ranked its faces and endings, and with D3 chose the arrangement, and but for magnetic metals and some other magnets set the film's thinning and inner displacements and each slab's far face, which DFT holds as they are. r²SCAN+rVV10 in our DFT code (PAW, 480 eV, dipole correction) relaxed up to 6 Å on each side of the interface, and the same atoms of each slab alone, for up to three pairs of endings. The values are those of the pair with the highest work of separation less the cost of its two cuts, which is the potential's less what the bare slabs gain in DFT.", "check_against_measurements": {"summary": "The works were compared with published values for 30 pairs. The 6 pairs of solid elements, whose values rest on estimated surface energies, were 0.27 J/m² off (root mean square), but the 24 of a metal on a carbide, nitride or boride, mostly measured as liquid drops and then raised by 28% (the median by which the solid metals' calculated surface energies exceed their liquids' measured surface tensions), were 1.3 J/m² too high on average, and their differences hardly beat predicting none (1.15 against 1.26 J/m²). The work functions of 41 faces, nearly all of elements, were 0.31 eV off, and 0.11 eV too low on average. Works between other compounds, and the distance, are unchecked. About a fifth of the library was added after this comparison: most of its magnets, ordered alloys and semimetals, every crystal of over 24 atoms, and those with Pr, Nd or a noble gas.", "properties": {"work of separation": {"bar": "missed, with an error in a change of 1.18 J/m², against a bar of 0.45 and 1.44 for predicting no change", "least_change_taken_as_resolved": "1.45 J/m²"}, "contact potential": {"bar": "missed, with an error in a change of 0.41 eV, against a bar of 0.30 and 0.82 for predicting no change", "least_change_taken_as_resolved": "0.45 eV"}}}, "warnings": ["Nothing tests how far the two crystals would react in time, or whether this interface could be grown. Other faces, endings or oxygen contents can give very different values."], "caution": "Some of these results are doubtful; see the notes after them.", "substrate": {"formula": "NbC", "space_group": "Fm-3m", "lattice_lengths_A": [4.475, 4.475, 4.475], "face": "(100)", "cells_in_the_ending": 1, "outer_planes_before_relaxing": "NbC, NbC at 2.2 Å", "on_the_relaxed_bare_face": "each element's outermost atom lies at a depth of 0.0 Å for C and 0.2 Å for Nb", "bare_work_function_eV": 3.64}, "film": {"formula": "IrGe", "space_group": "Pnma", "lattice_lengths_A": [5.56, 3.551, 6.255], "face": "(101)", "cells_in_the_ending": 1, "outer_planes_before_relaxing": "Ge, Ir₂Ge at 0.7 Å, Ir₂Ge at 2.5 Å", "on_the_relaxed_bare_face": "each element's outermost atom lies at a depth of 0.0 Å for Ge and 0.7 Å for Ir", "note": "The lattice lengths are the unstrained crystal's, and the bare levels the strained film's.", "bare_work_function_eV": 5.05}, "fit": "2 cells of IrGe(101) on 6 of NbC(100), with [010] along [01-3], in 60.1 Å² and 120 atoms; the film is strained by +5.0% and −3.7% in the plane and −0.2% along its normal", "values": {"work_of_separation_J_per_m2": 2.5, "shortest_distance_across_A": 2.01, "contact_potential_eV": 1.41}, "standard_errors": {}, "definitions": {"work_of_separation_J_per_m2": "The energy to part the interface into two relaxed slabs, with the film still strained.", "shortest_distance_across_A": "The shortest distance between an atom of the substrate and one of the film.", "contact_potential_eV": "The film's work function less the substrate's, on the bare faces that join."}, "search": ["the learned potential PET-MAD, with D3's dispersion, relaxed 32 placings, and has a work of separation of 2.54 J/m² for this one", "NbC ends, before relaxing and in one cell of its face, in NbC, NbC at 2.2 Å", "IrGe ends, before relaxing and in one cell of its face, in Ge, Ir₂Ge at 0.7 Å, Ir₂Ge at 2.5 Å"], "other_endings": [], "bonding": "shortest distance across 2.01 Å (Ir–C, the film's atom first); contacts within 1.17 times their covalent radii and 0.7 Å of both atoms' shortest: Ir–C 6.7 per nm² at 2.01–2.11 Å, Ge–Nb 8.3 per nm² at 2.81–3.21 Å", "structure": {"cell_A": [[3.164, 6.329, 0.0], [-6.329, 6.329, 0.0], [0.0, 0.0, 38.4]], "symbols": "Nb C Nb C Nb C Nb C Nb C Nb C Nb C Nb C Nb C Nb C Nb C Nb C Nb C Nb C Nb C Nb C Nb C Nb C Nb C Nb C Nb C Nb C Nb C Nb C Nb C Nb C Nb C Nb C Nb C Nb C Nb C Nb C Nb C Nb C Nb C Nb C Ge Ge Ir Ir Ir Ir Ge Ge Ge Ge Ir Ir Ir Ir Ge Ge Ge Ge Ir Ir Ir Ir Ge Ge Ge Ge Ir Ir Ir Ir Ge Ge Ge Ge Ir Ir Ir Ir Ge Ge Ge Ge Ir Ir Ir Ir Ge Ge", "substrate_atoms": 72, "positions_from_the_learned_potential_A": [[-1.58, 4.75, 7.19], [-3.16, 3.16, 6.97], [-3.16, 3.16, 9.31], [-1.58, 4.75, 9.25], [-1.58, 4.75, 11.51], [-3.16, 3.16, 11.51], [-3.16, 3.16, 13.8], [-1.57, 4.75, 13.76], [-1.64, 4.79, 16.0], [-3.16, 3.16, 16.03], [-3.17, 3.19, 18.17], [-1.61, 4.78, 18.2], [-1.58, 7.91, 7.19], [-3.16, 6.33, 6.97], [-3.16, 6.33, 9.31], [-1.58, 7.91, 9.25], [-1.58, 7.91, 11.51], [-3.16, 6.33, 11.51], [-3.17, 6.31, 13.75], [-1.58, 7.9, 13.79], [-1.54, 7.89, 16.06], [-3.19, 6.37, 16.0], [-3.24, 6.34, 18.15], [-1.55, 7.87, 18.28], [-4.74, 4.75, 7.19], [-3.16, 9.49, 6.97], [-3.16, 9.49, 9.31], [-4.74, 4.75, 9.25], [-4.75, 4.75, 11.51], [-3.16, 9.49, 11.51], [-3.15, 9.5, 13.76], [-1.58, 11.07, 13.72], [-4.73, 4.74, 15.94], [-3.13, 9.47, 16.02], [-3.07, 9.49, 18.17], [-1.58, 11.05, 18.21], [-4.74, 7.91, 7.19], [-6.32, 6.33, 6.97], [-6.33, 6.33, 9.31], [-4.74, 7.91, 9.25], [-4.75, 7.91, 11.51], [-6.33, 6.33, 11.51], [-6.32, 6.33, 13.77], [-4.74, 7.91, 13.74], [-4.77, 7.94, 15.97], [-3.16, 12.65, 15.98], [-6.27, 6.3, 18.1], [-4.76, 7.95, 18.1], [1.59, 4.75, 7.19], [0.0, 3.16, 6.97], [0.0, 3.16, 9.31], [1.58, 4.75, 9.25], [1.58, 4.75, 11.51], [0.0, 3.16, 11.51], [-0.0, 3.16, 13.74], [1.59, 4.74, 13.78], [1.61, 4.72, 16.03], [-0.04, 3.19, 15.95], [-0.1, 3.15, 18.05], [1.62, 4.69, 18.24], [-1.58, 1.58, 7.19], [0.0, 6.33, 6.97], [0.0, 6.33, 9.31], [-1.58, 1.58, 9.25], [-1.58, 1.58, 11.51], [0.0, 6.33, 11.51], [0.01, 6.34, 13.78], [1.59, 7.9, 13.75], [1.57, 7.89, 15.98], [0.02, 6.29, 16.04], [0.09, 6.28, 18.18], [1.58, 7.9, 18.31], [0.76, 5.22, 31.43], [-2.58, 6.7, 30.9], [-1.66, 4.4, 30.74], [-3.33, 10.71, 30.61], [-2.29, 8.49, 29.08], [0.8, 5.3, 29.0], [-4.67, 9.32, 29.0], [-1.62, 4.42, 28.32], [-2.8, 6.74, 27.37], [1.84, 4.98, 26.73], [-3.7, 9.0, 26.65], [-0.53, 5.83, 26.62], [0.65, 3.67, 24.82], [-2.44, 6.92, 24.77], [-1.89, 4.51, 25.03], [-3.37, 9.23, 24.17], [1.24, 5.16, 22.77], [-1.58, 6.52, 22.37], [-1.23, 4.1, 22.75], [-2.41, 10.95, 22.51], [-2.04, 4.94, 20.19], [2.06, 4.73, 20.26], [-3.06, 9.03, 21.17], [-0.04, 3.68, 20.76], [-0.82, 2.06, 31.43], [-1.0, 9.86, 30.9], [-0.08, 7.56, 30.74], [-4.92, 7.54, 30.61], [-3.87, 5.32, 29.08], [-0.78, 2.14, 29.0], [-3.09, 12.49, 29.0], [-0.04, 7.58, 28.32], [-1.22, 9.9, 27.37], [0.26, 1.81, 26.73], [-5.28, 5.83, 26.65], [-2.11, 2.67, 26.62], [2.2, 6.41, 24.67], [-1.02, 9.76, 24.88], [-0.01, 7.52, 24.87], [-4.66, 5.83, 24.38], [-0.1, 1.9, 23.32], [-0.29, 9.77, 21.71], [0.73, 7.64, 22.5], [-4.21, 7.44, 22.65], [-1.13, 7.87, 20.27], [-5.12, 8.07, 20.08], [-4.35, 5.84, 20.78], [1.92, 7.2, 20.41]], "relaxed_positions_A": [[-1.58, 4.75, 7.19], [-3.16, 3.16, 6.97], [-3.16, 3.16, 9.31], [-1.58, 4.75, 9.25], [-1.58, 4.75, 11.51], [-3.16, 3.16, 11.51], [-3.17, 3.17, 13.77], [-1.58, 4.75, 13.75], [-1.59, 4.79, 16.0], [-3.17, 3.17, 16.02], [-3.19, 3.2, 18.16], [-1.61, 4.76, 18.21], [-1.58, 7.91, 7.19], [-3.16, 6.33, 6.97], [-3.16, 6.33, 9.31], [-1.58, 7.91, 9.25], [-1.58, 7.91, 11.51], [-3.16, 6.33, 11.51], [-3.16, 6.33, 13.75], [-1.58, 7.91, 13.76], [-1.59, 7.88, 16.03], [-3.17, 6.34, 16.02], [-3.22, 6.34, 18.22], [-1.57, 7.91, 18.27], [-4.74, 4.75, 7.19], [-3.16, 9.49, 6.97], [-3.16, 9.49, 9.31], [-4.74, 4.75, 9.25], [-4.75, 4.75, 11.51], [-3.16, 9.49, 11.51], [-3.17, 9.49, 13.76], [-1.58, 11.07, 13.72], [-4.74, 4.75, 15.95], [-3.16, 9.5, 16.03], [-3.11, 9.51, 18.19], [-1.58, 11.07, 18.19], [-4.74, 7.91, 7.19], [-6.32, 6.33, 6.97], [-6.33, 6.33, 9.31], [-4.74, 7.91, 9.25], [-4.75, 7.91, 11.51], [-6.33, 6.33, 11.51], [-6.33, 6.33, 13.76], [-4.75, 7.91, 13.74], [-4.74, 7.92, 15.99], [-3.17, 12.65, 15.99], [-6.3, 6.31, 18.13], [-4.76, 7.93, 18.15], [1.59, 4.75, 7.19], [0.0, 3.16, 6.97], [0.0, 3.16, 9.31], [1.58, 4.75, 9.25], [1.58, 4.75, 11.51], [0.0, 3.16, 11.51], [0.0, 3.17, 13.78], [1.58, 4.75, 13.75], [1.58, 4.73, 15.99], [-0.02, 3.16, 15.99], [-0.11, 3.12, 18.09], [1.59, 4.74, 18.26], [-1.58, 1.58, 7.19], [0.0, 6.33, 6.97], [0.0, 6.33, 9.31], [-1.58, 1.58, 9.25], [-1.58, 1.58, 11.51], [0.0, 6.33, 11.51], [-0.01, 6.33, 13.76], [1.58, 7.91, 13.73], [1.57, 7.91, 15.96], [0.01, 6.33, 16.04], [0.1, 6.31, 18.21], [1.58, 7.91, 18.24], [0.81, 5.14, 31.48], [-2.53, 6.61, 30.95], [-1.61, 4.31, 30.79], [-3.28, 10.62, 30.66], [-2.23, 8.4, 29.13], [0.86, 5.22, 29.05], [-4.62, 9.24, 29.05], [-1.56, 4.33, 28.37], [-2.75, 6.65, 27.42], [1.9, 4.89, 26.78], [-3.65, 8.91, 26.7], [-0.47, 5.75, 26.67], [0.75, 3.61, 24.85], [-2.42, 6.81, 24.8], [-1.81, 4.41, 25.09], [-3.29, 9.18, 24.22], [1.28, 5.15, 22.83], [-1.57, 6.51, 22.39], [-1.21, 4.09, 22.8], [-2.35, 10.89, 22.53], [-1.96, 4.93, 20.21], [2.13, 4.7, 20.3], [-3.03, 8.96, 21.22], [0.03, 3.69, 20.84], [-0.77, 1.97, 31.48], [-0.94, 9.78, 30.95], [-0.02, 7.48, 30.79], [-4.86, 7.46, 30.66], [-3.82, 5.23, 29.13], [-0.72, 2.05, 29.05], [-3.03, 12.4, 29.05], [0.02, 7.5, 28.37], [-1.17, 9.82, 27.42], [0.32, 1.73, 26.78], [-5.23, 5.75, 26.7], [-2.05, 2.58, 26.67], [2.2, 6.4, 24.79], [-0.95, 9.71, 24.9], [-0.0, 7.46, 24.96], [-4.66, 5.78, 24.43], [-0.14, 1.88, 23.4], [-0.24, 9.74, 21.68], [0.72, 7.65, 22.6], [-4.24, 7.45, 22.74], [-1.11, 7.84, 20.27], [-5.11, 8.04, 20.13], [-4.21, 5.86, 20.88], [2.05, 7.11, 20.64]], "largest_force_eV_per_A": 0.067}, "notes_on_the_results": {"warnings": ["In the joined cell, through much of the slab of IrGe, some distances between neighbours have changed by about 0.4 Å beyond any strain, so it may no longer have the structure that is named."]}, "run_times": ["structure search with the learned potential PET-MAD and D3 (120 atoms): 185 s on 16 vCPUs (AMD EPYC).", "r²SCAN+rVV10 relaxation of a slab in our DFT code, 3 runs (48 to 120 atoms): 125 to 801 s each on 16 vCPUs (Intel Xeon).", "r²SCAN+rVV10 single point of a slab in our DFT code, 3 runs (48 to 120 atoms): 102 to 339 s each on 16 vCPUs (Intel Xeon)."]}